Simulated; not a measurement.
{"formula": "C12H14N6O", "space_group": "Cc", "property": "orbital make-up of the electronic states", "method": {"name": "r²SCAN+rVV10, with Löwdin's projections of the states", "program": "our DFT code", "known_error": "In our tests on 61 crystals, our DFT code and VASP agreed within 0.05 eV on a centre and 1 point on a share nine times in ten, but another choice of orbitals often changes a share by 10 to 60% of itself, and typically moves a centre by 0.1 eV, or by 0.3 for an early metal's d and 0.7 for a metal's p."}, "notes": ["Our DFT code projects the states on free atoms' orbitals, made orthogonal by Löwdin's method, and our own script averages over energy, so counts and shares are approximate.", "A shell's centre is the mean energy of the middle 80% of its filled states, over all its element's atoms, and its marks are the means around their 10% and 90% points. Its count includes its share of the bonds, so a formally empty shell has one too.", "Energies are from the valence-band top, and states are counted down to −12 eV. A shell may have gaps between its marks, so its centre is a mean and needn't be a level. Weight in a distant band can pull a mark far out, and the centre too.", "The shares of the highest filled and the lowest empty state are means over any states that are degenerate with them. Those within 0.3 eV can differ, since a flatter band nearby can outweigh that state.", "The rest of the states lies in shells that aren't named, such as most elements' outer s, or in no orbital, as between the atoms.", "The remaining notes are on the crystal's structure and ground state.", "In a crystal of molecules, the gap in r²SCAN+rVV10 was typically 35 to 45% narrower than by G₀W₀ in our tests."], "caution": "Some of these results are doubtful; see the notes after them.", "structure": {"cell": {"a": 12.41, "b": 12.202, "c": 8.344, "beta": 102.62}, "sites": [["C", "4a", 0, -0.0026, 0], ["C", "4a", 0.0035, 0.1023, 0.0603], ["C", "4a", 0.0639, 0.4454, 0.1184], ["C", "4a", 0.0811, 0.2864, 0.6177], ["C", "4a", 0.1461, 0.2654, 0.7753], ["C", "4a", 0.1537, 0.2829, 0.5147], ["C", "4a", 0.2757, 0.0555, 0.2497], ["C", "4a", 0.3005, 0.1378, 0.1454], ["C", "4a", 0.3367, 0.2252, 0.2477], ["C", "4a", 0.3571, 0.2522, 0.5559], ["C", "4a", 0.3874, 0.4775, 0.9328], ["C", "4a", 0.4426, 0.1897, 0.6848], ["H", "4a", -0.0062, 0.3022, 0.5845], ["H", "4a", -0.0041, 0.4892, 0.0384], ["H", "4a", 0.0691, 0.0569, 0.5044], ["H", "4a", 0.0715, 0.1526, 0.1209], ["H", "4a", 0.0802, 0.4816, 0.2414], ["H", "4a", 0.1208, 0.2607, 0.8911], ["H", "4a", 0.1385, 0.4513, 0.0701], ["H", "4a", 0.1435, 0.295, 0.3842], ["H", "4a", 0.2437, 0.0259, 0.7181], ["H", "4a", 0.2931, 0.1347, 0.0144], ["H", "4a", 0.3484, 0.4039, 0.8753], ["H", "4a", 0.3635, 0.3065, 0.2238], ["H", "4a", 0.4039, 0.1141, 0.7132], ["H", "4a", 0.4627, 0.2402, 0.7954], ["O", "4a", 0.0383, 0.3314, 0.1246], ["N", "4a", 0.2515, 0.2495, 0.771], ["N", "4a", 0.2541, 0.2605, 0.6106], ["N", "4a", 0.2951, 0.0883, 0.4053], ["N", "4a", 0.325, 0.4367, 0.449], ["N", "4a", 0.3331, 0.1917, 0.4016], ["N", "4a", 0.3972, 0.3608, 0.5281]], "relaxed_in": "r²SCAN+rVV10", "starting_structure": "a measured one from the Crystallography Open Database"}, "values": {"filled_shells": {"C 2p": {"electrons_per_atom": 2.8, "centre_eV": -4.49, "lower_mark_eV": -9.0, "upper_mark_eV": -0.4}, "H 1s": {"electrons_per_atom": 0.7, "centre_eV": -5.8, "lower_mark_eV": -10.1, "upper_mark_eV": -2.9}, "O 2p": {"electrons_per_atom": 4.4, "centre_eV": -3.49, "lower_mark_eV": -7.7, "upper_mark_eV": -0.5}, "N 2p": {"electrons_per_atom": 3.2, "centre_eV": -4.13, "lower_mark_eV": -9.7, "upper_mark_eV": -0.4}}, "shares_within_0.3_eV_of_the_valence_band_top_percent": {"C 2p": 59, "N 2p": 33, "O 2p": 5, "H 1s": 1, "the rest": 1}, "shares_within_0.3_eV_of_the_conduction_band_bottom_percent": {"C 2p": 49, "N 2p": 40, "H 1s": 2, "the rest": 9}, "shares_of_the_highest_filled_state_percent": {"C 2p": 64, "N 2p": 33, "O 2p": 1, "H 1s": 1, "the rest": 1}, "shares_of_the_lowest_empty_state_percent": {"C 2p": 50, "N 2p": 40, "H 1s": 1, "the rest": 9}}, "ground_state": {"method": "r²SCAN+rVV10", "program": "our DFT code", "energy_above_hull_meV_per_atom": 300, "magnetic_order": "none"}, "notes_on_the_results": {"notes": ["What a shell has below the lowest energy that is counted, as in the 2s bands of N, O and F, is left out, so its count can be short. That limit may run through a band here, so the marks and centres of H 1s may depend on it."]}, "run_times": {"this_property": ["Our DFT code, r²SCAN+rVV10 single point with density of states (66 atoms, 3×3×3 k-mesh, 7×7×7 k-mesh for the density of states): 3.3 min on 16 vCPUs (Intel Xeon)."]}}